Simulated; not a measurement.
{"formula": "Y2CoGe4", "space_group": "Amm2", "property": "orbital make-up of the electronic states", "method": {"name": "r²SCAN, with Löwdin's projections of the states", "program": "our DFT code", "known_error": "In our tests on 61 crystals, our DFT code and VASP agreed within 0.05 eV on a centre and 1 point on a share nine times in ten, but another choice of orbitals often changes a share by 10 to 60% of itself, and typically moves a centre by 0.1 eV, or by 0.3 for an early metal's d and 0.7 for a metal's p."}, "notes": ["Our DFT code projects the states on free atoms' orbitals, made orthogonal by Löwdin's method, and our own script averages over energy, so counts and shares are approximate.", "A shell's centre is the mean energy of the middle 80% of its filled states, over all its element's atoms, and its marks are the means around their 10% and 90% points. Its count includes its share of the bonds, so a formally empty shell has one too.", "Energies are from the Fermi level, and states are counted down to −12 eV, or −17 for Y 4d, Ge 4s and Ge 4p. A shell may have gaps between its marks, so its centre is a mean and needn't be a level. Weight in a distant band can pull a mark far out, and the centre too.", "Densities of states are of both spins, and are converged to about 5%, except beside narrow peaks and in dips. Those at the Fermi level are averaged over about 0.1 eV, so beside a steep edge they take in its tail.", "The rest of the states lies in shells that aren't named, such as most elements' outer s, or in no orbital, as between the atoms. Most metals' empty p shells aren't projected on, so their neighbours' counts and shares take in part of that weight.", "The d shell of Y is wide enough to take in part of the neighbours' states, so its weight in the filled states and at the Fermi level can be too high.", "The remaining notes are on the crystal's structure and ground state.", "r²SCAN puts the magnetic metals Cr, Fe and Co too low in energy beside many of their compounds, so one that has been made can seem unstable, most of all where that element is among its competing phases."], "values": {"filled_shells": {"Y 4d": {"electrons_per_atom": 2.2, "centre_eV": -2.66, "lower_mark_eV": -8.5, "upper_mark_eV": -0.5}, "Co 3d": {"electrons_per_atom": 8.0, "centre_eV": -1.83, "lower_mark_eV": -3.6, "upper_mark_eV": -0.5}, "Ge 4s": {"electrons_per_atom": 1.4, "centre_eV": -8.75, "lower_mark_eV": -11.0, "upper_mark_eV": -4.4}, "Ge 4p": {"electrons_per_atom": 2.8, "centre_eV": -3.07, "lower_mark_eV": -7.1, "upper_mark_eV": -0.8}}, "states_at_the_fermi_level_per_eV_per_atom": 0.44, "mean_states_per_eV_per_atom_in_ranges_from_the_fermi_level": {"−1.5 to 0 eV": 0.7, "−0.3 to 0 eV": 0.52, "0 to 0.3 eV": 0.44, "0 to 1.5 eV": 0.33}, "shares_at_the_fermi_level_percent": {"Ge 4p": 32, "Co 3d": 32, "Y 4d": 27, "Ge 4s": 5, "the rest": 3}, "states_at_the_fermi_level_per_eV_per_atom_of_its_element": {"Y 4d": 0.42, "Co 3d": 0.98, "Ge 4s": 0.04, "Ge 4p": 0.25}}, "structure": {"cell": {"a": 4.054, "b": 4.124, "c": 16.045}, "sites": [["Y", "2a", 0, 0, 0], ["Y", "2b", 0.5, 0, 0.2126], ["Co", "2a", 0, 0, 0.7965], ["Ge", "2a", 0, 0, 0.3637], ["Ge", "2a", 0, 0, 0.6544], ["Ge", "2b", 0.5, 0, 0.5546], ["Ge", "2b", 0.5, 0, 0.8628]], "relaxed_in": "r²SCAN", "starting_structure": "a calculated one, made by putting other elements into a structure from the Materials Project or the Crystallography Open Database and relaxing it with the learned potential PET-OMat"}, "ground_state": {"method": "r²SCAN", "program": "our DFT code", "energy_above_hull_meV_per_atom": 12, "magnetic_order": "none"}, "notes_on_the_results": {"notes": ["Within 1.5 eV of the Fermi level the density of states, per eV and atom and averaged over about 0.1 eV, is highest (0.99) at −0.95 eV. Within 1.5 eV of the Fermi level it is lowest (0.21) at +1.30 eV."]}, "run_times": {"this_property": ["Our DFT code, r²SCAN single point with density of states (7 atoms, 9×9×9 k-mesh, 4,624-point k-mesh for the density of states): 60 s on 16 vCPUs (AMD EPYC)."]}}